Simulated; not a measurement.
{"formula": "SrGeO3", "space_group": "P2_1/c", "property": "elastic stiffness", "method": {"name": "r²SCAN, from the stresses under strains of about 1% with the atoms relaxed, at 0 K", "program": "dft", "known_error": "In our tests of r²SCAN on semiconductors and insulators without moments, the bulk modulus was typically 6% from the measured one (167 crystals), and the shear modulus 4%, mostly too high (57)."}, "notes": ["The constants are the independent ones, in Voigt's notation, with x along a and y in the plane of a and b.", "The first three moduli are a polycrystal's, as Hill's means of Reuss's and Voigt's bounds, and they give the sound speeds and the Debye temperature. The hydrostatic bulk modulus is a single crystal's, in the limit of zero pressure. The minimum conductivity is Cahill's estimate of what vibrations alone would carry in the same solid fully disordered, at high temperature, and isn't the crystal's.", "An elastically stable crystal can still have unstable vibrations.", "The remaining notes are on the crystal's structure and ground state.", "The gap in r²SCAN is typically 20 to 30% too narrow, by our tests."], "caution": "Some of these results are doubtful; see the notes after them.", "values": {"bulk_modulus_GPa": 52.4, "shear_modulus_GPa": 26.6, "young_modulus_GPa": 68.2, "poisson_ratio": 0.28, "elastically_stable": true, "elastic_constants_GPa": {"C11": 74.7, "C12": 33.9, "C13": 47.2, "C22": 174, "C23": 27.1, "C33": 82.4, "C44": 29.5, "C55": 14.3, "C66": 41.3, "C15": 12.8, "C25": 10.1, "C35": 15.9, "C46": -0.7}, "density_g_per_cm3": 4.4, "hydrostatic_bulk_modulus_GPa": 44.0, "bulk_modulus_bounds_GPa": [44.0, 60.8], "shear_modulus_bounds_GPa": [21.3, 31.9], "universal_anisotropy_index": 2.9, "bulk_over_shear_modulus": 1.97, "young_moduli_along_x_y_z_GPa": [44.7, 157, 47.5], "linear_compressibilities_along_x_y_z_per_TPa": [9.23, 3.69, 9.84], "longitudinal_sound_speed_km_per_s": 4.47, "transverse_sound_speed_km_per_s": 2.46, "mean_sound_speed_km_per_s": 2.74, "debye_temperature_K": 326, "minimum_lattice_thermal_conductivity_W_per_m_K": 0.83}, "measured": ["Measured on SrGeO3 (Pm-3m): bulk modulus 194 GPa (powder X-ray diffraction in a diamond anvil cell).", "Measured on SrGeO3 (Pm-3m): bulk modulus 203 GPa (powder, synchrotron X-ray diffraction at 22-55 GPa).", "Measured on SrGeO3 (triclinic, P-1): density 4.47 g/cm³ (direct density measurement)."], "structure": {"cell": {"a": 6.873, "b": 5.049, "c": 10.247, "beta": 117.75}, "sites": [["Sr", "4e", 0.2163, 0.2378, 0.137], ["Ge", "4e", 0.4096, 0.7502, 0.498], ["O", "4e", 0.1763, 0.7419, 0.0245], ["O", "4e", 0.3402, 0.0646, 0.8846], ["O", "4e", 0.4525, 0.5509, 0.8683]], "relaxed_in": "r²SCAN", "starting_structure": "a calculated one from the Alexandria database"}, "ground_state": {"method": "r²SCAN", "program": "dft", "energy_above_hull_meV_per_atom": 79, "magnetic_order": "none"}, "notes_on_the_results": {"notes": ["The crystal is so anisotropic that its polycrystal's moduli are only a rough guide.", "The remaining notes are on the crystal's structure and ground state.", "The crystal lies 79 meV per atom above another structure of this formula, a measured one (COD 1530475) in space group P-1."]}, "run_times": {"this_property": ["r²SCAN relaxation in a fixed cell for the elastic constants, 9 runs (20 atoms, 60 k-points): from 9 s (1 step) to 22 s (5 steps) on 16 vCPUs, summing to 2.5 min."]}}